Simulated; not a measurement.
{"formula": "La4C2S", "space_group": "C2/m", "property": "plasma frequency and Fermi velocity", "method": {"name": "r²SCAN+rVV10", "program": "The DFT code and BoltzTraP2 26.3.1", "known_error": "In our tests on 28 metals, its plasma frequencies missed the measured ones by 13% in the median and were mostly too high, most of all in the magnets Fe and FeSn, at 1.7 and 2.6 times the measured."}, "notes": ["BoltzTraP2 interpolated the bands from 434 irreducible k-points. The sums over the Fermi surface are at 300 K, without spin–orbit coupling. The plasma frequency is Drude's, unscreened. All electrons are taken to have one mean free path λ, which isn't calculated. Correlations that make electrons heavier are left out.", "These are the figures of the magnetic order that is given, and can change much with that order."], "structure": {"cell": {"a": 6.719, "b": 3.89, "c": 13.757, "beta": 95.55}, "sites": [["La", "4i", 0.0711, 0, 0.3522], ["La", "4i", 0.306, 0, 0.861], ["C", "4i", 0.3825, 0, 0.2571], ["S", "2a", 0, 0, 0]], "relaxed_in": "r²SCAN+rVV10", "starting_structure": "a calculated one from the Alexandria database"}, "values": {"plasma_frequency_eV": 2.52, "rms_fermi_velocity_1e5_m_per_s": 4.24, "resistivity_times_mean_free_path_1e-16_ohm_m2": 35.1, "lowest_plasma_frequency_eV": 1.24, "highest_plasma_frequency_eV": 3.22, "resistivity_times_mean_free_path_along_best_axis_1e-16_ohm_m2": 22.2, "resistivity_times_mean_free_path_along_worst_axis_1e-16_ohm_m2": 101}, "ground_state": {"method": "r²SCAN+rVV10", "program": "dft", "energy_above_hull_meV_per_atom": null, "magnetic_order": "antiferromagnetic"}, "notes_on_the_results": {"notes": ["The plasma frequency is 3.22 eV along b, 2.66 at 3° from the normal to the bc plane and 1.24 at 3° from c, with a root mean square of 2.52. On their own k-mesh, these sums have 0.34 states per eV and atom at the Fermi level.", "The resistivity times λ is 22.2 × 10⁻¹⁶ Ω m² along b, 32.7 normal to the bc plane and 101 along c, with a harmonic mean of 35.1.", "The remaining notes are on the crystal's structure and ground state.", "The crystal's relaxation began in space group R-3m with 7 atoms in the primitive cell, and didn't keep that symmetry.", "The spin density's absolute value adds up to 0.55 μB per formula unit, and the moments within atomic spheres, without their signs, to 0.05. Before it's relaxed, this state lies 1.2 meV per atom below the one without spin, and 1.0 on a finer k-mesh. DFT often gives a metal weak moments that the real one lacks, so this one's may not be real.", "Another pattern of the spins is too close in energy to rank, so the pattern is in doubt, and with it the bands near the Fermi level.", "The energy above the hull has no value, since the competing phases weren't searched for spins that no one atom holds, which could lower them too. The crystal's state without spin lies at least 34 meV per atom above the hull, by our list of measured and predicted phases in the same method, and perhaps much more."]}, "run_times": {"this_property": ["r²SCAN+rVV10 single point with band energies, 5 runs (14 atoms, 392 k-points, spin-polarised): from 68 s (bands at 65 k-points) to 6.5 min (bands at 320 k-points) on 16 vCPUs (Intel Xeon), summing to 14 min.", "BoltzTraP2, band interpolation and Boltzmann transport, 3 runs (14 atoms): from 4 s (10 bands, 65 irreducible k-points) to 5 s (12 bands, 434 irreducible k-points) on 4 vCPUs, summing to 14 s.", "Together these used 3.6 vCPU-hours."]}}